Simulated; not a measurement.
{"material": "amorphous SiO₂/largely crystalline HfO₂ with an oxide layer of 75% Ca and 25% P", "family": "dipole layers between amorphous silica and largely crystalline hafnia", "design": {"dopant": "P", "codopant": "Ca", "share": 75}, "added_cations_1e14_per_cm2": {"Ca": 5.44, "P": 1.81}, "method": "Learned potentials made this structure. NEP89 quenched the two films, and PET-MAD relaxed them, and then, with every mass set to 25 u, melted the middle of the stack at 5000 K, held it at 3200 K for 4.5 ps, cooled it to 1400 K in 9 ps and then to 100 K, and relaxed it. r²SCAN at 500 eV (PAW, Γ point, dipole correction) then relaxed it for up to 12 steps, towards 0.12 eV/Å. Atoms tagged 0 stayed where the potentials put them, and those tagged 2 moved as one body. The undoped stacks' and crystalline oxides' values were calculated beforehand in the DFT code, with the same PAW files. A threshold shift is the vacuum step of a blank, which is the same stack with a layer of HfO₂, less this stack's. In trials with P alone, no chain of bonds joined the silica to the hafnia in 3 of 16 cells. The shift of such a cell is that of two separate faces with the oxide between them, and not of a bonded gate stack.", "check_against_measurements": "This method missed its check: for six elements, differences between mean shifts were 0.32 V off, where 0.25 was allowed and predicting no change gives 0.44. That supports a large change's direction, and not its size. The other quantities are unchecked. No measured shift was compared for Ca. No measured shift was compared for P.", "limits": "There is no silicon channel, gate metal or fixed charge, and the layer was put at the interface by hand. The potentials have no explicit long-range electrostatics. PET-MAD's energies favour large dipoles more than r²SCAN's do, so it probably exaggerates differences between layers. The slab's free faces can set its gap. The melt's height is fixed by an assumed volume for each oxide, which the added thickness mostly repeats.", "note": "This is one small glass. Its step scatters from glass to glass by 0.6 to 1.2 V, depending on the layer, so only the mean of many is a prediction. A state's shares are as the DFT code divides it among the atoms, and another division would give other shares.", "zero_of_the_shifts": "The blank only adds HfO₂ to HfO₂, which should shift nothing, yet its vacuum step lies 0.26 ± 0.05 V from that of the stack with no layer, for an unknown cause. So the zero of these shifts is unsure by about that much, and those from the blank were mostly more negative than the measured ones.", "threshold_shift_of_all_cells_V": {"mean": -0.69, "standard_error": 0.088, "cells": 128, "mean_from_the_stack_with_no_layer": -0.425}, "r2SCAN": {"vacuum_step_hafnia_less_silica_eV": -0.987, "slab_gap_eV": 4.173, "highest_filled_state_shares": {"Si": 0.0, "O": 0.93, "Hf": 0.05, "Ca": 0.02, "P": 0.0}, "lowest_empty_state_shares": {"Si": 0.01, "O": 0.44, "Hf": 0.53, "Ca": 0.02, "P": 0.0}, "threshold_shift_V": -0.64, "largest_force_left_eV_per_angstrom": 0.115, "dopants": {"Ca": {"effective_coordination_number": 5.22, "oxygen_bond_angstrom": 2.35, "share_of_its_oxygens_on_Si": 0.38, "share_of_its_oxygens_on_Hf": 0.58}, "P": {"effective_coordination_number": 3.95, "oxygen_bond_angstrom": 1.54, "share_of_its_oxygens_on_Si": 0.0, "share_of_its_oxygens_on_Hf": 0.62}}, "Si_O_Si_bridges": 43, "oxygens_on_one_Si": 10, "O_O_bonds": 0}, "structure_from_the_learned_potentials": {"cell_angstrom": [10.5, 10.5, 29.0], "elements": "Si Si O O Si O O Si O Si Si Si O O O O Si Si O O O O Si O O O O O Si O Si O O O O O Si O Si O Si O O O O O O O O O Si O Si Si Si Si O Si O O O O O Si Si O O O O O O Si O O O O O O Hf O O O O O Hf O O Hf O Hf O O Hf O O O Hf Hf O Hf Hf O O Hf O O O O Hf Hf O Hf Hf Hf O O O O Hf O O O O O O O Hf O Hf Hf O O Hf O O O O Hf Hf Hf O Hf O O O O O O Ca Ca O Ca Ca O Ca P O O P O O Ca O", "tags": "1001111011100101110100101010010110101001110001111110100011100001001110101122122121122222211111211212222112122221212111122211111121222121212111221111111111111111111", "positions_angstrom": [[5.035, 3.62, 11.149], [10.06, 7.42, 6.272], [2.42, 7.739, 7.411], [3.884, 8.019, 9.654], [2.928, 8.013, 12.644], [0.605, 3.508, 9.399], [5.782, 6.043, 9.672], [6.4, 3.985, 6.819], [5.765, 10.335, 10.728], [2.778, 1.856, 11.691], [8.962, 1.238, 11.766], [7.18, 6.887, 5.966], [9.618, 8.591, 7.324], [6.198, 9.866, 13.374], [2.889, 2.609, 8.335], [0.686, 9.477, 9.842], [0.503, 3.602, 11.009], [7.022, 4.904, 9.545], [6.654, 5.325, 5.876], [0.015, 5.081, 11.502], [2.307, 5.9, 5.615], [6.117, 7.909, 5.236], [4.823, 7.046, 10.563], [0.992, 3.598, 6.809], [4.026, 4.242, 10.005], [8.722, 7.001, 5.407], [9.758, 7.674, 11.108], [6.251, 1.048, 8.383], [8.091, 9.01, 7.689], [5.073, 4.472, 12.476], [3.432, 8.661, 8.261], [3.552, 6.766, 11.666], [2.163, 1.008, 10.463], [0.709, 1.144, 8.256], [6.489, 3.606, 10.387], [4.889, 4.062, 7.388], [9.261, 6.16, 11.477], [2.571, 5.163, 8.089], [4.986, 8.916, 5.861], [5.272, 10.265, 16.333], [1.588, 0.171, 9.219], [1.428, 8.572, 12.242], [0.806, 8.001, 5.368], [0.138, 6.085, 7.033], [6.625, 2.439, 6.238], [9.85, 10.308, 11.997], [8.028, 1.146, 10.46], [8.607, 6.287, 12.971], [10.068, 2.391, 11.517], [8.284, 5.588, 10.301], [6.062, 6.414, 17.078], [2.778, 10.134, 8.254], [0.157, 9.008, 11.306], [1.266, 2.675, 8.144], [3.678, 4.028, 8.455], [6.469, 0.862, 6.758], [5.895, 7.873, 11.469], [5.54, 9.368, 12.022], [8.112, 1.681, 13.059], [7.447, 4.266, 8.018], [7.717, 10.283, 6.702], [4.834, 8.659, 7.467], [3.55, 8.438, 5.174], [6.906, 0.282, 9.681], [1.484, 5.181, 6.864], [7.299, 7.582, 7.452], [1.981, 3.35, 11.708], [7.75, 9.471, 9.187], [3.92, 9.297, 12.406], [5.354, 0.035, 5.833], [2.862, 9.468, 17.981], [2.321, 7.546, 5.796], [2.963, 7.78, 20.174], [2.653, 1.4, 15.806], [3.662, 4.306, 23.775], [6.107, 7.801, 23.823], [8.221, 0.744, 20.145], [6.427, 6.049, 22.01], [7.544, 0.801, 22.29], [2.298, 5.789, 18.086], [3.706, 6.046, 21.814], [10.009, 4.625, 19.53], [5.12, 2.523, 17.731], [8.961, 9.548, 21.814], [7.544, 4.3, 22.297], [8.915, 7.801, 23.771], [3.661, 0.802, 23.766], [2.296, 7.798, 22.292], [6.102, 0.796, 23.815], [8.625, 6.103, 14.919], [7.391, 9.59, 18.0], [2.522, 1.122, 13.059], [8.718, 9.327, 19.422], [0.291, 2.956, 14.428], [8.909, 0.803, 23.767], [7.541, 7.832, 20.216], [3.716, 9.668, 19.654], [10.209, 6.049, 23.4], [9.907, 7.657, 19.296], [2.296, 4.3, 22.297], [4.96, 9.547, 23.394], [6.426, 2.551, 22.008], [1.181, 9.55, 22.012], [3.714, 2.938, 16.196], [1.093, 9.2, 15.819], [6.106, 4.296, 23.826], [7.886, 4.324, 15.142], [8.954, 2.554, 21.814], [4.958, 6.047, 23.402], [2.292, 0.801, 22.295], [3.705, 2.557, 21.816], [8.725, 6.206, 19.7], [7.547, 7.798, 22.296], [3.924, 2.429, 19.639], [1.176, 6.048, 22.005], [2.594, 0.801, 20.116], [5.082, 2.539, 14.772], [5.442, 4.916, 16.772], [7.097, 2.604, 14.53], [8.913, 4.306, 23.772], [3.708, 9.546, 21.81], [1.175, 2.549, 22.005], [5.108, 0.67, 19.428], [4.885, 7.077, 18.02], [2.478, 4.272, 20.203], [7.615, 4.25, 20.159], [1.16, 4.093, 18.609], [7.689, 2.49, 18.198], [10.208, 9.548, 23.401], [3.632, 6.013, 19.528], [0.857, 7.797, 23.822], [0.852, 0.801, 23.824], [4.958, 2.549, 23.401], [7.351, 1.326, 15.892], [0.856, 4.297, 23.822], [4.933, 4.298, 19.648], [3.665, 7.8, 23.765], [6.338, 0.732, 17.617], [10.206, 2.55, 23.399], [6.454, 4.027, 18.381], [2.697, 2.768, 18.078], [8.998, 2.586, 19.719], [6.432, 9.548, 22.003], [8.955, 6.051, 21.814], [4.367, 2.153, 11.456], [6.792, 7.059, 15.774], [9.44, 7.77, 16.045], [0.102, 5.449, 14.869], [4.225, 0.342, 14.391], [1.475, 0.672, 17.727], [0.361, 3.884, 16.757], [3.129, 5.105, 13.203], [7.176, 9.396, 15.336], [10.031, 9.733, 17.666], [0.723, 0.758, 14.266], [0.728, 4.098, 15.29], [0.24, 2.2, 18.959], [9.39, 10.108, 15.229], [10.105, 9.169, 16.207], [7.35, 5.92, 18.072], [2.32, 4.27, 15.251], [2.704, 7.713, 16.573], [2.962, 7.366, 14.105]]}, "structure_after_r2SCAN": {"cell_angstrom": [10.5, 10.5, 29.0], "elements": "Si Si O O Si O O Si O Si Si Si O O O O Si Si O O O O Si O O O O O Si O Si O O O O O Si O Si O Si O O O O O O O O O Si O Si Si Si Si O Si O O O O O Si Si O O O O O O Si O O O O O O Hf O O O O O Hf O O Hf O Hf O O Hf O O O Hf Hf O Hf Hf O O Hf O O O O Hf Hf O Hf Hf Hf O O O O Hf O O O O O O O Hf O Hf Hf O O Hf O O O O Hf Hf Hf O Hf O O O O O O Ca Ca O Ca Ca O Ca P O O P O O Ca O", "tags": "1001111011100101110100101010010110101001110001111110100011100001001110101122122121122222211111211212222112122221212111122211111121222121212111221111111111111111111", "positions_angstrom": [[5.042, 3.549, 11.112], [10.06, 7.42, 6.272], [2.42, 7.739, 7.411], [3.894, 7.994, 9.635], [2.978, 7.872, 12.544], [0.623, 3.505, 9.396], [5.804, 5.989, 9.584], [6.4, 3.985, 6.819], [5.8, 10.3, 10.717], [2.82, 1.753, 11.652], [9.036, 1.12, 11.684], [7.18, 6.887, 5.966], [9.618, 8.591, 7.324], [6.284, 9.694, 13.312], [2.889, 2.609, 8.335], [0.693, 9.38, 9.748], [0.545, 3.517, 11.008], [7.038, 4.86, 9.531], [6.654, 5.325, 5.876], [0.053, 4.989, 11.508], [2.307, 5.9, 5.615], [6.117, 7.909, 5.236], [4.858, 6.983, 10.479], [0.992, 3.598, 6.809], [4.038, 4.244, 9.998], [8.722, 7.001, 5.407], [9.799, 7.563, 11.082], [6.251, 1.048, 8.383], [8.091, 9.01, 7.689], [5.076, 4.326, 12.481], [3.432, 8.661, 8.261], [3.617, 6.64, 11.577], [2.112, 0.938, 10.454], [0.709, 1.144, 8.256], [6.498, 3.564, 10.361], [4.889, 4.062, 7.388], [9.296, 6.054, 11.442], [2.571, 5.163, 8.089], [4.986, 8.916, 5.861], [5.351, 9.818, 16.223], [1.561, 0.133, 9.192], [1.5, 8.469, 12.129], [0.806, 8.001, 5.368], [0.138, 6.085, 7.033], [6.625, 2.439, 6.238], [9.915, 10.192, 11.905], [8.093, 1.114, 10.378], [8.596, 6.121, 12.909], [10.118, 2.291, 11.466], [8.323, 5.517, 10.258], [6.127, 5.961, 16.919], [2.778, 10.134, 8.254], [0.206, 8.895, 11.222], [1.266, 2.675, 8.144], [3.678, 4.028, 8.455], [6.469, 0.862, 6.758], [5.962, 7.789, 11.357], [5.608, 9.259, 11.954], [8.175, 1.472, 12.978], [7.447, 4.266, 8.018], [7.717, 10.283, 6.702], [4.834, 8.659, 7.467], [3.55, 8.438, 5.174], [6.922, 0.267, 9.664], [1.484, 5.181, 6.864], [7.299, 7.582, 7.452], [2.023, 3.251, 11.697], [7.743, 9.442, 9.182], [3.992, 9.14, 12.352], [5.354, 0.035, 5.833], [2.951, 8.983, 17.804], [2.321, 7.546, 5.796], [3.034, 7.294, 19.988], [2.689, 1.073, 15.685], [3.776, 3.808, 23.581], [6.221, 7.303, 23.628], [8.303, 0.256, 19.947], [6.54, 5.551, 21.816], [7.657, 0.303, 22.096], [2.406, 5.306, 17.905], [3.82, 5.548, 21.62], [10.09, 4.141, 19.378], [5.194, 2.073, 17.57], [9.074, 9.05, 21.62], [7.658, 3.802, 22.102], [9.028, 7.303, 23.577], [3.774, 0.304, 23.572], [2.409, 7.3, 22.098], [6.216, 0.298, 23.621], [8.66, 5.77, 14.824], [7.492, 9.12, 17.795], [2.636, 0.973, 13.0], [8.808, 8.844, 19.216], [0.365, 2.685, 14.266], [9.022, 0.305, 23.573], [7.643, 7.347, 20.018], [3.816, 9.17, 19.466], [10.322, 5.55, 23.205], [9.978, 7.15, 19.014], [2.409, 3.802, 22.102], [5.074, 9.049, 23.2], [6.539, 2.053, 21.814], [1.294, 9.051, 21.818], [3.763, 2.617, 16.07], [1.164, 8.838, 15.654], [6.22, 3.798, 23.632], [7.962, 3.975, 15.027], [9.068, 2.056, 21.62], [5.071, 5.549, 23.208], [2.406, 0.303, 22.101], [3.819, 2.059, 21.622], [8.807, 5.719, 19.505], [7.661, 7.3, 22.102], [4.019, 1.956, 19.468], [1.29, 5.55, 21.811], [2.693, 0.302, 19.916], [5.114, 2.184, 14.664], [5.473, 4.478, 16.597], [7.121, 2.258, 14.457], [9.026, 3.808, 23.578], [3.822, 9.048, 21.616], [1.289, 2.051, 21.811], [5.197, 0.193, 19.258], [4.992, 6.611, 17.918], [2.569, 3.793, 20.025], [7.696, 3.768, 19.96], [1.239, 3.634, 18.456], [7.77, 2.031, 18.021], [10.321, 9.05, 23.207], [3.726, 5.531, 19.357], [0.971, 7.299, 23.628], [0.965, 0.303, 23.63], [5.071, 2.051, 23.207], [7.392, 0.927, 15.749], [0.969, 3.799, 23.628], [5.025, 3.824, 19.485], [3.778, 7.302, 23.57], [6.423, 0.284, 17.486], [10.32, 2.052, 23.205], [6.533, 3.561, 18.205], [2.779, 2.325, 17.935], [9.084, 2.107, 19.526], [6.545, 9.05, 21.808], [9.068, 5.553, 21.62], [4.38, 2.067, 11.302], [6.824, 6.652, 15.625], [9.457, 7.471, 15.853], [0.168, 5.166, 14.741], [4.268, 0.003, 14.365], [1.594, 0.226, 17.596], [0.406, 3.569, 16.609], [3.119, 4.974, 13.129], [7.278, 9.014, 15.201], [10.128, 9.34, 17.518], [0.821, 0.505, 14.166], [0.789, 3.809, 15.153], [0.321, 1.745, 18.752], [9.49, 9.819, 15.098], [10.18, 8.838, 16.039], [7.443, 5.439, 17.858], [2.381, 3.985, 15.125], [2.684, 7.265, 16.425], [2.976, 7.189, 13.99]]}, "run_times": ["melt and quench of 2 cells with the learned potential PET-MAD, 64 runs (163 atoms): 2,156 to 5,299 s each on 4 vCPUs (AMD EPYC, Intel Xeon).", "r²SCAN relaxation, 128 runs (163 atoms): 114 to 1,486 s each on 16 vCPUs (AMD EPYC, Intel Xeon).", "HSE06 single point, 4 runs (163 atoms): 415 to 686 s each on 16 vCPUs (AMD EPYC, Intel Xeon)."]}